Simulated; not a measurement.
{"formula": "BaZr(BO3)2", "space_group": "R-3c", "property": "large polarons", "method": {"name": "r²SCAN, by Fröhlich's model and Feynman's solution of it, from the band masses, the Born charges and the vibrations at Γ", "program": "dft", "known_error": "In our tests on six simple semiconductors and halides, the electrons' coupling lay within 20% of the value that follows from measurements in five (listed by Devreese, arXiv:cond-mat/0004497) and was half of it in CuCl (whose measured phonon we took from memory), and holes, edges of d or f bands and compounds of Pb, Bi or Po weren't tested."}, "notes": ["Masses are in electron masses, at the polar phonons' energy from each band edge, and α is the Fröhlich coupling. The model leaves out short-range forces, which can trap a carrier whatever its α.", "The remaining notes are on the crystal's structure and ground state.", "The gap in r²SCAN is typically 20 to 30% too narrow, by our tests."], "caution": "Some of these results are doubtful; see the notes after them.", "values": {"electron_frohlich_coupling": 4.86, "electron_polaron_binding_meV": 292, "electron_polaron_mass_m_e": 6.0, "hole_frohlich_coupling": 6.99, "hole_polaron_binding_meV": null, "hole_polaron_mass_m_e": null, "mean_longitudinal_polar_phonon_meV": 58}, "structure": {"cell": {"a": 5.173, "c": 34.043}, "sites": [["Ba", "6a", 0, 0, 0.25], ["Zr", "6b", 0, 0, 0], ["B", "12c", 0, 0, 0.1309], ["O", "36f", 0.0347, 0.459, 0.2968]], "relaxed_in": "r²SCAN", "starting_structure": "a measured one from the Crystallography Open Database"}, "ground_state": {"method": "r²SCAN", "program": "dft", "energy_above_hull_meV_per_atom": 0, "magnetic_order": "none"}, "notes_on_the_results": {"notes": ["ε∞ is 3.27 and ε₀ is 12.5, and 1/ε∞ − 1/ε₀, as a mean over directions, is 0.226. The longitudinal polar modes that screen most lie between 14 and 172 meV. One mean stands for them only roughly.", "Electrons, at Γ: the conductivity mass is 1.5, and α uses ⟨√m⟩² = 1.6. Summed over the polar modes, α is 4.86, and with a mean phonon of 56 meV the length √(ħ/2mω) is 6.6 Å. The polaron is bound by 292 meV, and its mass is 6.0. By direction and band, the masses run from about 1.1 to 3.4 or more, so one mass stands for them only roughly.", "Holes, at Γ: the conductivity mass is 3.3, and α uses ⟨√m⟩² = 3.3. Summed over the polar modes, α is 6.99, and with a mean phonon of 57 meV the length √(ħ/2mω) is 4.5 Å. The polaron is bound by 459 meV, and its mass is 47. The polaron's binding and mass count as no value, since so strongly coupled a carrier may well trap itself and hop, which a large polaron's model doesn't describe."]}, "run_times": {"this_property": ["r²SCAN DFPT Γ-point phonons, permittivity and Born charges with their ground state (20 atoms, 49 k-points): 4.3 min on 16 vCPUs (AMD EPYC).", "r²SCAN single point with band energies (20 atoms, 49 k-points, bands at 56 k-points): 10 s on 16 vCPUs (AMD EPYC).", "Together these used 72 vCPU-minutes."]}}